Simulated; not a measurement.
{"formula": "Sc2InTe4", "space_group": "Cmcm", "property": "band gap", "method": {"name": "HSE06, without phonons or spin–orbit coupling, but for the values that name the coupling", "program": "dft", "known_error": "In our tests HSE06 closed several narrow gaps, of up to 0.3 eV, and an optical one of 0.75 eV. A zero can also be false where the real crystal has a lower symmetry."}, "notes": ["The calculation keeps the crystal's symmetry, so it could miss a gap that needs orbitals or charges to order, or atoms to pair."], "structure": {"cell": {"a": 4.079, "b": 13.773, "c": 14.593}, "sites": [["Sc", "8f", 0, 0.364, 0.064], ["In", "4c", 0, 0.1032, 0.25], ["Te", "4a", 0, 0, 0], ["Te", "4c", 0, 0.4454, 0.25], ["Te", "8f", 0, 0.2742, 0.6165]], "relaxed_in": "r²SCAN+rVV10", "starting_structure": "a calculated one from the Alexandria database"}, "values": {"band_gap_eV": 0.0, "band_gap_with_spin_orbit_eV": 0.0}, "ground_state": {"method": "r²SCAN+rVV10", "program": "dft", "energy_above_hull_meV_per_atom": 85, "band_gap_eV": 0.0, "band_gap_with_spin_orbit_eV": 0.0, "magnetic_order": "none"}, "notes_on_the_results": {"notes": ["When HSE06 is made self-consistent with spin–orbit coupling, there is still no gap."]}, "run_times": {"this_property": ["HSE06 single point with band energies (14 atoms, 40 k-points, bands at 8 k-points): 3.2 min on 32 vCPUs (AMD EPYC).", "r²SCAN+SOC single point with band energies (14 atoms, 80 k-points, with a search for the band edges over many further k-points): 30 s on 16 vCPUs (AMD EPYC).", "HSE06+SOC single point with band energies (14 atoms, 40 k-points, bands at 3 k-points): 8.7 min on 16 vCPUs (AMD EPYC).", "r²SCAN single point (14 atoms, 24 k-points): 11 s on 4 vCPUs (AMD EPYC).", "r²SCAN single point (14 atoms, 240 k-points): 12 s on 16 vCPUs (AMD EPYC).", "r²SCAN single point with band energies (14 atoms, 180 k-points, bands at 130 k-points): 25 s on 16 vCPUs (AMD EPYC).", "Together these used 4.3 vCPU-hours."]}}